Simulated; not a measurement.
{"formula": "Ti5B2P", "space_group": "I4/mcm", "property": "relaxed structure and formation energy", "method": {"name": "r²SCAN", "program": "dft", "known_error": "On alloys and other crystals with few anions or none in our tests, it missed measured formation enthalpies by 0.05 eV per atom and volumes by 1.5% on average. Its competing phases and elements may have used any of our builds. Put on one zero, their energies agreed within 0.13 meV per atom in nine of ten, but about one magnetic run in fifty ended in another state."}, "notes": ["A learned potential took the relaxation's first steps, and DFT finished it. No distortion of lower symmetry was looked for, except any that an order of spins or orbitals brings, so the crystal may be unstable against one.", "The hull is built from a list of measured and predicted phases of these elements, in the same method. Most of those were relaxed by a learned potential and then loosely by DFT, which in a few left the potential's cell as it was.", "In our tests the cohesive energies of 22 transition metals missed by 0.4 eV per atom on average, and a compound carries its elements' errors in proportion.", "The states at the Fermi level are averaged over about 0.1 eV.", "A label such as Ti1 counts that element's sites, in the structure's order.", "Our list of phases has no other structure of this formula, so none was compared.", "r²SCAN can give a metal moments that are too large, or that the real one lacks, and can choose the wrong order."], "values": {"formation_energy_eV_per_atom": -0.856, "energy_above_hull_meV_per_atom": 54, "cohesive_energy_eV_per_atom": 5.75, "band_gap_eV": 0.0, "states_at_fermi_level_per_eV_per_atom": 0.67, "unenhanced_sommerfeld_coefficient_mJ_per_K2_per_mol_of_atoms": 1.58, "density_g_per_cm3": 4.68, "volume_Å3_per_atom": 12.94, "magnetic_order": "antiferromagnetic", "kind_of_order_is_decided_in_this_method": true, "net_moment_μB_per_formula_unit": 0.0, "dimensions_of_bonding": 3, "is_polar": false, "nearest_neighbours_Å": {"B–B": 1.86, "Ti–B": 2.34, "Ti–P": 2.57}, "neighbours": {"Ti1": "4 B at 2.45 Å, 8 Ti at 2.73 Å and 2 P at 2.85 Å [TiB₄P₂ octahedron]", "Ti2": "3 B (2 at 2.34 and 1 at 2.43 Å), 2 P at 2.57 Å and 11 Ti at 2.73 to 3.30 Å", "B": "1 B at 1.86 Å and 8 Ti (4 at 2.34, 2 at 2.43 and 2 at 2.45 Å)", "P": "10 Ti (8 at 2.57 and 2 at 2.85 Å)"}, "lowest_mixture_of_other_formulas": [{"formula": "TiB", "space_group": "Pnma", "share_of_atoms": 0.5, "formation_energy_eV_per_atom": -0.893, "structure_is_from": "the Materials Project"}, {"formula": "Ti3P", "space_group": "P4_2/n", "share_of_atoms": 0.5, "formation_energy_eV_per_atom": -0.927, "structure_is_from": "the Materials Project"}], "energy_above_that_mixture_meV_per_atom": 54}, "structure": {"cell": {"a": 6.027, "c": 11.399}, "sites": [["Ti", "4c", 0, 0, 0], ["Ti", "16l", 0.1728, 0.6728, 0.1375], ["B", "8h", 0.3911, 0.8911, 0], ["P", "4a", 0, 0, 0.25]], "relaxed_in": "r²SCAN", "before_relaxation": {"source": "a calculated one from the Alexandria database", "space_group": "I4/mcm", "cell": {"a": 6.04, "c": 11.384}, "sites": [["Ti", "4c", 0, 0, 0], ["Ti", "16l", 0.1755, 0.6755, 0.1367], ["B", "8h", 0.3916, 0.8916, 0], ["P", "4a", 0, 0, 0.25]]}}, "notes_on_the_results": {"notes": ["The formation energy is relative to ω-Ti (lower in r²SCAN than its usual form), α-rhombohedral B and black P (measured enthalpies usually start from red P or else from white P, which lies higher)."]}, "run_times": {"relaxation_and_ground_state": ["The learned potential PET-MAD, first guess at the structure, which DFT may not use (16 atoms): 10 s on 4 vCPUs (Intel Xeon).", "r²SCAN single point, 5 runs (16 atoms): from 15 s (147 k-points, spin-polarised, light settings) to 26 s (75 k-points, spin-polarised) on 4 vCPUs, summing to 95 s.", "r²SCAN single point, 10 runs (spin-polarised): from 8 s (16 atoms, 147 k-points, light settings) to 76 s (64 atoms, 64 k-points, light settings) on 16 vCPUs (AMD EPYC), summing to 4.1 min.", "r²SCAN relaxation, 2 runs (spin-polarised): 19 s (16 atoms, 200 k-points, 6 steps) and 23 s (32 atoms, 100 k-points, 4 steps) on 16 vCPUs (AMD EPYC).", "r²SCAN single point with band energies (32 atoms, 216 k-points, bands at 78 k-points, spin-polarised): 55 s on 16 vCPUs (AMD EPYC).", "Together these used 98 vCPU-minutes."]}}